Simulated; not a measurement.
{"formula": "Nb6WAl", "space_group": "Amm2", "property": "relaxed structure and formation energy", "method": {"name": "r²SCAN", "program": "dft", "known_error": "On alloys and other crystals with few anions or none in our tests, it missed measured formation enthalpies by 0.05 eV per atom and volumes by 1.5% on average. Its competing phases and elements may have used any of our builds. Put on one zero, their energies agreed within 0.13 meV per atom in nine of ten, but about one magnetic run in fifty ended in another state."}, "notes": ["A learned potential took the relaxation's first steps, and DFT finished it. No distortion of lower symmetry was looked for, except any that an order of spins or orbitals brings, so the crystal may be unstable against one.", "The values with spin–orbit coupling rest on a further run, with no atom moved. All the others leave it out.", "The hull is built from a list of measured and predicted phases of these elements, in the same method. Most of those were relaxed by a learned potential and then loosely by DFT, which in a few left the potential's cell as it was.", "In our tests the cohesive energies of 22 transition metals missed by 0.4 eV per atom on average, and a compound carries its elements' errors in proportion.", "The states at the Fermi level are averaged over about 0.1 eV.", "A label such as Nb1 counts that element's sites, in the structure's order.", "The formation energy is relative to bcc Nb, bcc W and fcc Al.", "Our list of phases has no other structure of this formula, so none was compared."], "structure": {"cell": {"a": 4.597, "b": 6.516, "c": 9.283}, "sites": [["Nb", "2a", 0, 0, 0], ["Nb", "2b", 0.5, 0, 0.2586], ["Nb", "4d", 0, 0.2411, 0.2581], ["Nb", "4e", 0.5, 0.2455, 0.5071], ["W", "2a", 0, 0, 0.5158], ["Al", "2b", 0.5, 0, 0.7592]], "relaxed_in": "r²SCAN", "before_relaxation": {"source": "a calculated one from the Alexandria database", "space_group": "Amm2", "cell": {"a": 4.612, "b": 6.568, "c": 9.31}, "sites": [["Nb", "2a", 0, 0, 0], ["Nb", "2b", 0.5, 0, 0.2575], ["Nb", "4d", 0, 0.2412, 0.2572], ["Nb", "4e", 0.5, 0.245, 0.5067], ["W", "2a", 0, 0, 0.5144], ["Al", "2b", 0.5, 0, 0.7591]]}}, "values": {"formation_energy_eV_per_atom": -0.102, "energy_above_hull_meV_per_atom": 44, "cohesive_energy_eV_per_atom": 6.37, "band_gap_eV": 0.0, "states_at_fermi_level_per_eV_per_atom": 0.75, "unenhanced_sommerfeld_coefficient_mJ_per_K2_per_mol_of_atoms": 1.77, "density_g_per_cm3": 9.18, "volume_Å3_per_atom": 17.38, "magnetic_order": "none", "formation_energy_with_spin_orbit_eV_per_atom": -0.098, "band_gap_with_spin_orbit_eV": 0.0, "states_at_fermi_level_with_spin_orbit_per_eV_per_atom": 0.76, "dimensions_of_bonding": 3, "is_polar": true, "nearest_neighbours_Å": {"Nb–Nb": 2.78, "Nb–W": 2.8, "Nb–Al": 2.83}, "neighbours": {"Nb1": "10 Nb (8 at 2.81 to 2.86 and 2 at 3.32 Å), 2 Al at 3.21 Å and 2 W at 3.26 Å", "Nb2": "10 Nb (8 at 2.78 to 2.86 and 2 at 3.32 Å), 2 Al at 3.26 Å and 2 W at 3.31 Å", "Nb3": "10 Nb at 2.78 to 3.37 Å, 2 W at 2.81 and 2.86 Å and 2 Al at 2.85 Å", "Nb4": "2 W at 2.80 Å, 10 Nb at 2.81 to 3.32 Å and 2 Al at 2.83 and 2.84 Å", "W": "12 Nb (8 at 2.80 to 2.86 and 4 at 3.26 to 3.31 Å) and 2 Al at 3.22 Å", "Al": "12 Nb (8 at 2.83 to 2.85 and 4 at 3.21 to 3.26 Å) and 2 W at 3.22 Å"}, "lowest_mixture_of_other_formulas": [{"formula": "Nb2Al", "space_group": "P4_2/mnm", "share_of_atoms": 0.375, "formation_energy_eV_per_atom": -0.349, "structure_is_from": "the Materials Project"}, {"formula": "Nb", "share_of_atoms": 0.375}, {"formula": "NbW", "space_group": "Fd-3m", "share_of_atoms": 0.25, "formation_energy_eV_per_atom": -0.058, "structure_is_from": "OQMD"}], "energy_above_that_mixture_meV_per_atom": 44}, "notes_on_the_results": {"notes": ["No lower state came from starting with parallel spins."]}, "run_times": {"relaxation_and_ground_state": ["The learned potential PET-MAD, first guess at the structure, which DFT may not use (8 atoms): 16 s on 4 vCPUs (AMD EPYC).", "r²SCAN single point, 5 runs (8 atoms): from 12 s (240 k-points, light settings) to 67 s (672 k-points) on 4 vCPUs (Intel Xeon), summing to 2.9 min.", "r²SCAN relaxation, 2 runs (8 atoms, 6 steps): 15 s (256 k-points) and 24 s (672 k-points) on 16 vCPUs (Intel Xeon).", "r²SCAN single point with band energies (8 atoms, 336 k-points, bands at 260 k-points): 22 s on 16 vCPUs (Intel Xeon).", "r²SCAN single point with density of states (8 atoms, 175 k-points, 1,400-point k-mesh for the density of states): 11 s on 16 vCPUs (Intel Xeon).", "r²SCAN+SOC single point with density of states (8 atoms, 175 k-points, 1,400-point k-mesh for the density of states): 26 s on 16 vCPUs (AMD EPYC).", "Together these used 39 vCPU-minutes."]}}